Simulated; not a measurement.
{"formula": "Mo5Si3", "space_group": "I4/mcm", "property": "pair of antisites", "of": {"defect": "Mo and Si on each other's sites", "charge": 0}, "method": {"name": "r²SCAN supercell, relaxed in a fixed cell", "program": "dft", "known_error": "It wasn't checked against measurement; in seven tests a larger cell changed it by up to 0.34 eV, and may change it by more where the two atoms aren't neighbours or leave their sites."}, "notes": ["Two nearby atoms of unlike elements, from among Mo and Si, were exchanged in a supercell of 48 atoms that repeats every 9.6 Å, and all atoms were relaxed in the fixed cell.", "An element's sites are numbered in the order in which the structure lists them."], "values": {"energy_to_exchange_two_nearby_atoms_eV": 2.45}, "structure": {"cell": {"a": 9.644, "c": 4.891}, "sites": [["Mo", "4b", 0, 0.5, 0.25], ["Mo", "16k", 0.077, 0.224, 0], ["Si", "4a", 0, 0, 0.25], ["Si", "8h", 0.1672, 0.6672, 0]], "relaxed_in": "r²SCAN", "starting_structure": "a measured one from the Crystallography Open Database"}, "ground_state": {"method": "r²SCAN", "program": "dft", "energy_above_hull_meV_per_atom": 0, "magnetic_order": "none"}, "notes_on_the_results": {"notes": ["The cheapest pair is Mo1–Si2 (2.59 Å), whose exchange takes 2.45 eV.", "The mean distance to the atoms that were nearest to each site goes from 2.54 to 2.53 Å with Si on Mo1's site and from 2.66 to 2.69 Å with Mo on Si2's site.", "A learned potential (PET-OMat) gave DFT its first guesses, and found no other low minimum by pushing the atoms around this pair, leaving aside any in which it goes back. Also relaxed: Mo2–Si2 (2.58 Å), 0.59 eV higher; Mo2–Si2 (2.53 Å), 0.67 eV higher; Mo2–Si2 (2.80 Å), 1.07 eV higher; Mo1–Si1 (5.41 Å), 1.40 eV higher. Further pairs were relaxed only with that potential, which puts Mo1–Si1 (4.82 Å) and Mo2–Si1 (2.59 Å) higher, though it can misrank them."]}, "run_times": {"this_property": ["The learned potential PET-OMat, relaxations of a supercell with an antisite pair (48 atoms, 7 defect positions): 27 s on 16 vCPUs (AMD EPYC).", "r²SCAN relaxation in a fixed cell, 6 runs (48 atoms, 3×3×3 k-mesh): from 66 s (4 steps) to 4.3 min (5 steps) on 16 vCPUs (AMD EPYC), summing to 13 min.", "r²SCAN single point, 12 runs: from 63 s to 4.6 min (both of those: 48 atoms, 3×3×3 k-mesh, spin-polarised) on 16 vCPUs (AMD EPYC), summing to 22 min.", "r²SCAN single point (16 atoms, 81 k-points): 9 s on 4 vCPUs (AMD EPYC).", "Together these used 9.6 vCPU-hours.", "Its runs, timed or not, include those on the perfect crystal."]}}